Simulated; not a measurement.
{"formula": "OsGe2", "space_group": "C2/m", "property": "relaxed structure and ground state", "method": {"name": "B3LYP", "program": "dft", "in_general": "The crystal is relaxed with density functional theory in a plane-wave PAW code, using B3LYP, a hybrid functional that was fitted to molecules, with a fifth of exact exchange, with spin. DFT starts from a learned potential's guess (PET-MAD or PET-OMat) where that lies near the starting structure, and from the starting structure too where the guess goes far. A few collinear magnetic orders are tried wherever a moment survives, and the relaxation keeps the starting symmetry unless such an order lowers it. All this is at 0 K, for perfectly ordered crystals, without zero-point energy, spin–orbit coupling, a Hubbard U or long-range dispersion forces. Here r²SCAN relaxes each crystal first and searches its magnetic orders. B3LYP then relaxes it again on a coarser k-mesh, and its energy is corrected to the usual mesh by the change that r²SCAN shows between the two. In HSE06, where we tested it, that leaves an error of about 2 meV per atom in an insulator, and up to 20 in a metal. Where both functionals give a crystal no moments and a gap of over 0.15 eV, and r²SCAN shows that the coarser mesh displaces its structure, that is corrected in the same way."}, "values": {"volume_Å3_per_atom": 16.32, "density_g_per_cm3": 11.38, "formation_energy_eV_per_atom": -0.016, "band_gap_eV": 0.72, "least_direct_gap_eV": 1.04, "magnetic_order": "none"}, "structure": {"cell": {"a": 9.098, "b": 3.158, "c": 7.816, "beta": 119.31}, "sites": [["Os", "4i", 0.1555, 0, 0.2025], ["Ge", "4i", 0.1444, 0, 0.5331], ["Ge", "4i", 0.4008, 0, 0.1099]], "relaxed_in": "B3LYP", "starting_structure": "a calculated one from the Materials Project", "before_relaxation": {"space_group": "C2/m", "cell": {"a": 9.001, "b": 3.114, "c": 7.716, "beta": 119.21}, "sites": [["Os", "4i", 0.1547, 0, 0.2014], ["Ge", "4i", 0.1439, 0, 0.532], ["Ge", "4i", 0.3987, 0, 0.1086]]}}, "notes_on_the_results": {"notes": ["Relaxed OsGe₂: space group C2/m, 6 atoms in the primitive cell, 16.32 Å³ per atom, 11.38 g/cm³", "Neighbours: Os has 8 Ge at 2.53 to 2.74 Å and 3 Os (1 at 3.04 and 2 at 3.16 Å). Ge1 has 3 Ge (1 at 2.42 and 2 at 2.72 Å) and 3 Os (2 at 2.53 and 1 at 2.63 Å). Ge2 has 5 Os (2 at 2.60, 1 at 2.66 and 2 at 2.74 Å) and 3 Ge (2 at 2.89 and 1 at 3.04 Å).", "Formation energy: −0.016 eV per atom, from hcp Os (space group P6_3/mmc) and Ge (space group Fd-3m).", "Magnetism: no moments. No lower state with moments came from a search in r²SCAN, or from a start with high spins in B3LYP.", "r²SCAN had relaxed the crystal to 15.70 Å³ per atom.", "Band gap (B3LYP): 0.72 eV, indirect, from a point near k = (0, 0.46, 0) to a point near k = (0.89, 0.26, −0.03). The least direct gap is 1.04 eV, at a point near k = (0, 0.44, 0). Here k is in the reciprocal axes of the conventional cell. On this structure r²SCAN has no gap."]}, "run_times": {"this_calculation": ["r²SCAN single point, 7 runs (6 atoms): from 5 s (135 k-points) to 24 s (1,080 k-points) on 4 vCPUs (AMD EPYC), summing to 91 s.", "r²SCAN relaxation (6 atoms, 450 k-points, 6 steps): 8 s on 16 vCPUs (AMD EPYC).", "B3LYP single point, 3 runs (6 atoms): from 15 s (135 k-points) to 21 s (180 k-points) on 16 vCPUs, summing to 54 s.", "B3LYP single point (6 atoms, 135 k-points, spin-polarised): 78 s on 16 vCPUs (Intel Xeon).", "B3LYP relaxation (6 atoms, 135 k-points, 6 steps): 46 s on 16 vCPUs (Intel Xeon).", "r²SCAN single point with band energies, 2 runs (6 atoms, 525 k-points): 16 s (bands at 616 k-points) and 28 s (bands at 2,257 k-points) on 16 vCPUs.", "r²SCAN single point with band energies (6 atoms, 525 k-points, bands at 23 k-points): 7 s on 4 vCPUs (AMD EPYC).", "B3LYP single point with band energies (6 atoms, 180 k-points, bands at 9 k-points): 29 s on 16 vCPUs (AMD EPYC).", "Together these used 76 vCPU-minutes."]}}